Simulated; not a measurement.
{"material": "amorphous SiO₂/largely crystalline HfO₂ with an oxide layer of 75% U and 25% Al", "family": "dipole layers between amorphous silica and largely crystalline hafnia", "design": {"dopant": "U", "codopant": "Al", "share": 25}, "added_cations_1e14_per_cm2": {"Al": 1.81, "U": 5.44}, "method": "Learned potentials made this structure. NEP89 quenched the two films, and PET-MAD relaxed them, and then, with every mass set to 25 u, melted the middle of the stack at 5000 K, held it at 3200 K for 4.5 ps, cooled it to 1400 K in 9 ps and then to 100 K, and relaxed it. r²SCAN in our DFT code at 500 eV (PAW, Γ point, dipole correction) then relaxed it for up to 12 steps, towards 0.12 eV/Å. Atoms tagged 0 stayed where the potentials put them, and those tagged 2 moved as one body. The undoped stacks' and crystalline oxides' values were calculated beforehand in our DFT code, with the same PAW files. A threshold shift is the vacuum step of a blank, which is the same stack with a layer of HfO₂, less this stack's.", "check_against_measurements": {"summary": "This method missed its check against measured shifts twice. At first, against the stack with no layer, only three of La, Al, Y, Mg and Sc had the right sign, where four were asked. The blank was brought in after that, and Ti, Ta, Sr and three lanthanides were tried, the last with Y standing in for them in the melt. Differences between layers were then 0.32 V off (root mean square), where 0.25 was allowed and predicting no change gives 0.44. Against the blank, ten of the 11 shifts were too negative, and two of the three measured as positive weren't reproduced. The most negative shift was about twice the largest reported for it, and for the four new elements with negative measured shifts, differences were no better than predicting none. So the check supports a large change's direction, and not its size. Most measured doses are unknown, and two values are inferred from abstracts. The other elements, and the gap, thickness and energy, are unchecked.", "properties": {"threshold shift": {"bar": "missed, with differences between layers 0.32 V off, where 0.25 was allowed and predicting no change gives 0.44, and two of three measured positive shifts not reproduced", "least_change_taken_as_resolved": "0.75 V"}}}, "limits": "There is no silicon channel, gate metal or fixed charge, and the layer was put at the interface by hand. The potentials have no explicit long-range electrostatics. PET-MAD's energies favour large dipoles more than r²SCAN's do, so it probably exaggerates differences between layers. The slab's free faces can set its gap. The melt's height is fixed by an assumed volume for each oxide, which the added thickness mostly repeats.", "zero_of_the_shifts": "The blank only adds HfO₂ to HfO₂, which should shift nothing, yet its vacuum step lies 0.26 ± 0.05 V from that of the stack with no layer, for an unknown cause. So the zero of these shifts is unsure by about that much, and those from the blank were mostly more negative than the measured ones. This layer's mean shift is negative from the blank and positive from the stack with no layer, so the calculation doesn't show which way it moves a threshold.", "cells": 118, "threshold_shift_V": {"mean": -0.113, "standard_error": 0.063}, "added_thickness_angstrom": {"mean": 3.65, "standard_error": 0.025}, "slab_gap_r2SCAN_plus_HSE06_opening_eV": {"mean": 2.691, "standard_error": 0.04}, "energy_per_cation_from_crystalline_oxide_eV": {"mean": 0.354, "standard_error": 0.036}, "single_cells_shifts_V": [0.16, 0.16, -0.52, -0.58, 0.32, 0.81, -0.35, -0.31, 0.89, 0.52, -0.11, -0.2, -1.59, 0.45, -0.64, 0.04, 0.02, -0.14, -0.03, -1.35, -0.79, 1.23, -0.45, 0.27, -0.13, 0.13, -0.49, 0.64, -1.01, -0.63, 0.79, -0.93, -0.16, 0.39, -0.21, 0.27, -0.1, -0.32, 0.63, -0.36, -1.03, -0.67, -0.14, 1.38, 0.42, 0.28, -1.09, -0.4, -0.44, -0.65, 0.15, -0.57, -0.37, 0.35, -0.15, -0.36, 0.04, -0.15, 0.45, 0.17, -0.28, -0.37, -1.37, -0.08, -0.81, 0.38, 1.01, 0.92, -0.09, -0.24, -0.05, -0.1, -0.44, -0.65, 0.74, 0.32, -1.55, -1.16, 0.42, 0.33, -0.82, -0.98, 1.3, 0.3, 0.04, 0.87, -0.23, -0.48, -2.13, -0.36, -0.96, -0.41, -1.08, -0.17, 1.83, -0.26, -0.27, 0.62, 0.66, 0.23, 0.43, -1.15, -0.57, -0.07, -0.3, -1.62, 0.36, 0.76, 0.1, 1.13, -0.38, -0.33, 1.28, -0.7, 0.01, 0.07, -0.46, -0.09], "report": "Means over 118 cells, each ± its standard error. Learned potentials melted, quenched and relaxed them, and r²SCAN relaxed their middles further.\nLeft out: 8 because the gap was under 0.2 eV; 2 because an atom of the melt reached an outer face.\nThreshold shift from the blank: −0.11 ± 0.06 V. Single cells scatter by 0.68 V, with quartiles of −0.47, −0.14 and +0.32 V.\nThat is a dipole of −0.04 ± 0.02 D for each added cation, counted positive where the hafnia's side is positive.\nFrom the stack with no layer, the shift would be +0.16 ± 0.07 V. The check against measurements didn't settle which zero is better. The two zeros give opposite signs here.\nFormal ionic charges on the same atoms, with no electronic screening, would give −0.33 ± 0.44 V from the blank.\nIn 4 of the cells, HSE06 at fixed atoms moves the shift by −0.06 ± 0.02 V. That isn't included.\nMeasured with Al alone, in other stacks: +40 mV for each 10¹⁴/cm² (Suarez-Segovia et al., IEEE Electron Device Letters), and +0.12 V for 0.56 nm of its oxide (Zheng et al., IEEE Transactions on Electron Devices, 2022).\nNo measured shift was compared for U.\nAl: effective coordination number 4.2, with Al–O bonds of 1.79 Å. Of its oxygens, 30% also bind Si and 56% Hf. Its depths have a standard deviation of 2.4 Å.\nU: effective coordination number 4.3, with U–O bonds of 2.00 Å. Of its oxygens, 21% also bind Si and 50% Hf. Its depths have a standard deviation of 2.0 Å.\nAgainst the stack with no layer, Si–O–Si bridges change by −1.3 ± 0.2 a cell, and oxygens on just one Si by +2.8 ± 0.5. Against the blank, whose HfO₂ itself opens about two bridges, they change by +0.6 ± 0.2 and −1.2 ± 0.4.\nThickness added to the stack with no layer: +3.65 ± 0.03 Å. The melt was held 3.50 Å taller, by an assumed 48.2 Å³ for each added cation with its oxygen, so this thickness mostly repeats an input.\nGap of the whole slab: 2.69 ± 0.04 eV, against 5.11 in the blank. It is r²SCAN's mean of 1.35 eV, plus the 1.34 eV that HSE06 adds in 4 of the cells.\nIn r²SCAN the highest filled state lies 91% on O, 5% on U, with 43% in the two unmelted outer layers. In r²SCAN the lowest empty state lies 89% on U, 10% on O, with 0% in the two unmelted outer layers. A state's shares are as our DFT code divides it among the atoms, and another division would give other shares.\nEnergy to take in a cation from Al₂O₃ (space group 167, relaxed in r²SCAN in VASP) and UO₃ (space group 19, relaxed in r²SCAN in VASP): +0.35 ± 0.04 eV. It includes what the fast quench leaves in the glass.\nr²SCAN's root mean square force on the melted atoms was 0.38 eV/Å before it relaxed them. The largest force left in a cell has a median of 0.11 eV/Å, and is at most 3.74.", "run_times": ["melt and quench of 2 cells with the learned potential PET-MAD, 64 runs (173 atoms): 2,999 to 6,741 s each on 4 vCPUs (AMD EPYC, Intel Xeon).", "r²SCAN relaxation in our DFT code, 126 runs (173 atoms): 633 to 6,068 s each on 16 vCPUs (AMD EPYC, Intel Xeon).", "HSE06 single point in our DFT code, 4 runs (173 atoms): 687 to 966 s each on 16 vCPUs (AMD EPYC, Intel Xeon)."]}